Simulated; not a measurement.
{"formula": "Th4GeAsTe2", "space_group": "P2/m", "property": "Bader charges", "method": {"name": "r²SCAN+rVV10, with Bader's analysis of the density", "program": "our DFT code", "known_error": "In our tests on over 100 crystals, our DFT code's and VASP's mean charges of an element differed by 0.01 e in the median, and by about 0.3 e at most, in perchlorates, where our DFT code's match a calculation with all the electrons."}, "notes": ["A Bader charge is not an oxidation state: in a salt it's usually smaller, and in an alloy it also counts how the atoms share the space.", "Our own script averages the atoms' charges, and gives any maximum of the density on a bond between two like atoms of a non-metal or metalloid to those atoms.", "Electrons between the atoms, as in an electride, count as an atom's unless the density has a maximum there.", "The values leave out spin–orbit coupling."], "structure": {"cell": {"a": 7.478, "b": 4.323, "c": 7.72, "beta": 108.88}, "sites": [["Th", "2m", 0.2609, 0, 0.7843], ["Th", "2n", 0.2381, 0.5, 0.2153], ["Ge", "1a", 0, 0, 0], ["As", "1e", 0.5, 0.5, 0], ["Te", "1f", 0, 0.5, 0.5], ["Te", "1g", 0.5, 0, 0.5]], "relaxed_in": "r²SCAN+rVV10", "starting_structure": "a calculated one from the Alexandria database"}, "values": {"mean_charges_e": {"Th": 1.68, "Ge": -2.02, "As": -1.94, "Te": -1.38}, "mean_basin_volumes_Å3": {"Th": 25.1, "Ge": 30.3, "As": 29.9, "Te": 37.8}}, "ground_state": {"method": "r²SCAN+rVV10", "program": "our DFT code", "energy_above_hull_meV_per_atom": 0, "magnetic_order": "none"}, "run_times": {"this_property": ["Our DFT code, r²SCAN+rVV10 single point with Bader charges (8 atoms, 384 k-points): 24 s on 16 vCPUs (Intel Xeon)."]}}